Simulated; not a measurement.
{"formula": "Hf6Os7Al16", "space_group": "Fm-3m", "property": "plasma frequency and Fermi velocity", "method": {"name": "r²SCAN", "program": "The DFT code and BoltzTraP2 26.3.1", "known_error": "In our tests on 28 metals, its plasma frequencies missed the measured ones by 13% in the median and were mostly too high, most of all in the magnets Fe and FeSn, at 1.7 and 2.6 times the measured."}, "notes": ["BoltzTraP2 interpolated the bands from 5456 irreducible k-points. The sums over the Fermi surface are at 300 K, without spin–orbit coupling. The plasma frequency is Drude's, unscreened. All electrons are taken to have one mean free path λ, which isn't calculated. Correlations that make electrons heavier are left out."], "values": {"plasma_frequency_eV": 2.07, "rms_fermi_velocity_1e5_m_per_s": 2.08, "resistivity_times_mean_free_path_1e-16_ohm_m2": 28.8}, "structure": {"cell": {"a": 12.261}, "sites": [["Hf", "24e", 0.2925, 0, 0], ["Os", "4a", 0, 0, 0], ["Os", "24d", 0, 0.25, 0.25], ["Al", "32f", 0.1197, 0.1197, 0.1197], ["Al", "32f", 0.3358, 0.3358, 0.3358]], "relaxed_in": "r²SCAN", "starting_structure": "a calculated one from the Materials Project"}, "ground_state": {"method": "r²SCAN", "program": "dft", "energy_above_hull_meV_per_atom": 45, "magnetic_order": "none"}, "notes_on_the_results": {"notes": ["On their own k-mesh, these sums have 0.60 states per eV and atom at the Fermi level."]}, "run_times": {"this_property": ["r²SCAN single point with band energies, 23 runs (29 atoms, 5×5×5 k-mesh): from 7 s (bands at 16 k-points) to 2.2 min (bands at 780 k-points) on 16 vCPUs (AMD EPYC), summing to 31 min.", "BoltzTraP2, band interpolation and Boltzmann transport, 7 runs (29 atoms, 11 bands): from 3 s (16 irreducible k-points) to 72 s (2,024 irreducible k-points) on 4 vCPUs (AMD EPYC), summing to 1.8 min.", "BoltzTraP2, band interpolation and Boltzmann transport (29 atoms, 11 bands, 5,456 irreducible k-points): 6.5 min on 32 vCPUs (AMD EPYC).", "Together these used 12 vCPU-hours."]}}